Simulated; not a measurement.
{"formula": "Pt3Al", "space_group": "I4/mcm", "property": "phonon-limited electrical resistivity", "method": {"name": "An attempt at harmonic phonons and their coupling to the electrons by linear response in r²SCAN, without spin–orbit coupling", "program": "dft", "known_error": "In our tests, several metals that have been made had an imaginary phonon in PBEsol, and of the 48 that didn't, three had one in r²SCAN."}, "structure": {"cell": {"a": 5.469, "c": 7.894}, "sites": [["Pt", "4a", 0, 0, 0.25], ["Pt", "8h", 0.2089, 0.7089, 0], ["Al", "4b", 0, 0.5, 0.25]], "relaxed_in": "r²SCAN", "starting_structure": "a calculated one from the Materials Project"}, "values": {"resistivity_300K_microohm_cm": null}, "ground_state": {"method": "r²SCAN", "program": "dft", "energy_above_hull_meV_per_atom": 0, "magnetic_order": "none"}, "notes_on_the_results": {"notes": ["No value is given. In r²SCAN it has an imaginary harmonic phonon, of 4.9i meV at q = (0, 0, 1) in the reciprocal axes of the cell that is given. The crystal may distort, or be held by its atoms' own motion, or the functional may be wrong. A mode this small can also come from too few k-points. In that phonon, Pt has 83% of the atoms' mean square displacement and Al 17%. That displacement is 81% in the plane of a and b and 19% along c. Of the mean square motion between Pt and its nearest neighbours (Al and Pt), 1% is along the bonds and the rest across them. Spin–orbit coupling is left out, which may matter with Pt."]}, "run_times": {"this_property": ["r²SCAN single point, 2 runs (8 atoms): 5 s (75 k-points) and 10 s (9×9×9 k-mesh) on 4 vCPUs (AMD EPYC).", "r²SCAN relaxation (8 atoms, 7×7×7 k-mesh, 3 steps): 11 s on 4 vCPUs (AMD EPYC).", "r²SCAN DFPT electron–phonon coupling with its ground state, Boltzmann resistivity and Eliashberg equations, stopped early after an imaginary phonon (8 atoms, 128 k-points, 16-point q-mesh): 80 s on 60 vCPUs (Intel Xeon).", "Together these used 82 vCPU-minutes."]}}